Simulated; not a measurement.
{"formula": "PbMgMn2Cl8", "space_group": "P2/m", "property": "magnetic ground state among collinear orders", "method": {"name": "r²SCAN+U+rVV10 (U = 1.7 eV on Mn)", "program": "dft", "known_error": "On oxides and halides with a U in our tests, it told rightly whether a magnet has a net moment or is an antiferromagnet in 158 of 184, missed measured ordered moments by 0.3 μB on average, and gave an order to 10 of 11 that really have none. Its competing phases and elements may have used any of our builds. Put on one zero, their energies agreed within 0.13 meV per atom in nine of ten, but about one magnetic run in fifty ended in another state."}, "notes": ["The moments are spins alone, and a site's is that within a sphere whose radius is about 0.4 of its atom's shortest bond.", "A label such as Cl2 counts that element's sites, in the structure's order.", "The values with spin–orbit coupling rest on a further run, with no atom moved and the spins started along c. All the others leave it out.", "In our tests on five chlorides and bromides, the gap in r²SCAN with a U was up to 1.5 eV too narrow.", "With spin–orbit coupling a gap in r²SCAN+U+rVV10 is usually too narrow, so it needn't be nearer the real one than the gap without."], "caution": "Some of these results are doubtful; see the notes after them.", "values": {"magnetic_order": "antiferromagnetic", "kind_of_order_is_decided_in_this_method": true, "net_moment_μB_per_formula_unit": 0.0, "site_moments_μB": {"Mn": [4.51, -4.51], "Cl2": [0.04, -0.04]}, "with_spin_orbit": {"sizes_of_spin_moments_μB": {"Mn": 4.51}}, "without_it_on_the_same_k_points": {"sizes_of_spin_moments_μB": {"Mn": 4.51}}, "list_of_orders": [{"order": "the ground state's order (spins opposed in none of the Mn–Mn pairs at 3.74 Å, all at 4.10 Å, all at 5.92 Å and all at 6.23 Å)", "energy_meV_per_magnetic_atom": -1.7}, {"order": "spins opposed in none of the Mn–Mn pairs at 3.74 Å, all at 4.10 Å, none at 5.92 Å and all at 6.23 Å", "energy_meV_per_magnetic_atom": -1.7}, {"order": "spins opposed in none of the Mn–Mn pairs at 3.74 Å, all at 4.10 Å, all at 5.92 Å and none at 6.23 Å", "energy_meV_per_magnetic_atom": -1.7}, {"order": "spins opposed in all of the Mn–Mn pairs at 3.74 Å, all at 4.10 Å, all at 5.92 Å and none at 6.23 Å", "energy_meV_per_magnetic_atom": -1.5}, {"order": "parallel spins", "energy_meV_per_magnetic_atom": 0}]}, "structure": {"cell": {"a": 5.924, "b": 7.843, "c": 6.232, "beta": 91.08}, "sites": [["Pb", "1a", 0, 0, 0], ["Mg", "1b", 0, 0.5, 0], ["Mn", "2l", 0.5, 0.2615, 0.5], ["Cl", "2m", 0.2789, 0, 0.6343], ["Cl", "2n", 0.2611, 0.5, 0.6652], ["Cl", "4o", 0.2479, 0.2801, 0.1674]], "relaxed_in": "r²SCAN+U+rVV10 (U = 1.7 eV on Mn)", "starting_structure": "a calculated one from the Alexandria database"}, "ground_state": {"method": "r²SCAN+U+rVV10", "program": "dft", "energy_above_hull_meV_per_atom": 55}, "notes_on_the_results": {"notes": ["By their coarse meshes of k-points, the list's energies can be several meV off.", "Spins are parallel out to 3.74 Å, and opposed in all of the Mn–Mn pairs at 4.10 Å and in all at 5.92 Å. The spins form (1 1 −1) layers 1.8 to 2.0 Å apart, two up and two down.", "This is the lowest state found from 16 collinear starts. The list's distances and energies, per Mn, are from rougher runs with fewer k-points, on the structure relaxed from parallel spins. With the full k-points, and relaxed only where that promised a gain, this state lies 1.7 meV per Mn below parallel spins. Relaxing this order promised next to no gain, so its structure is the one to which the parallel start relaxed. The list leaves out further states, from −1.3 up."]}}